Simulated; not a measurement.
{"formula": "Cu2ZnSiS4", "space_group": "Pmn2_1", "property": "relaxed structure and ground state", "method": {"name": "OFR2", "program": "VASP 6.6.1", "in_general": "The crystal is relaxed with density functional theory in VASP, a plane-wave PAW code, using OFR2, a meta-GGA functional that takes the density's Laplacian in place of the orbitals' kinetic energy, with spin. DFT starts from a learned potential's guess (PET-MAD or PET-OMat) where that lies near the starting structure, and from the starting structure too where the guess goes far. A few collinear magnetic orders are tried wherever a moment survives, and the relaxation keeps the starting symmetry unless such an order lowers it. All this is at 0 K, for perfectly ordered crystals, without zero-point energy, spin–orbit coupling, a Hubbard U or long-range dispersion forces. VASP gives the energies, forces and stresses, and our own optimiser moves the atoms and the cell, with the stress corrected for the finite cutoff. In our tests 14 of 17 magnets with up to four atoms gave a result, for 4 to 38 core-hours each, and most larger ones hadn't after three hours on 16 CPUs. Its stress missed its energy's slope by enough to move the volumes of elemental H, Mn and Fe by 4 to 5%, and its forces on Zr were noisy by up to 0.08 eV/Å. Two elements that it doesn't take here converged in it to energies that seem too low by over 0.1 eV per atom, and a compound could do the same.", "caveats": ["In our tests this functional took one or more elements, which it isn't run on, to energies that seem too low by over 0.1 eV per atom. A compound could do the same."]}, "structure": {"cell": {"a": 7.282, "b": 6.374, "c": 6.094}, "sites": [["Cu", "4b", 0.248, 0.1724, 0], ["Zn", "2a", 0, 0.3486, 0.4902], ["Si", "2a", 0, 0.6701, 0.9887], ["S", "2a", 0, 0.3529, 0.8726], ["S", "2a", 0, 0.6812, 0.3416], ["S", "4b", 0.2385, 0.8354, 0.8699]], "relaxed_in": "OFR2", "starting_structure": "a measured one from the Crystallography Open Database", "before_relaxation": {"space_group": "Pmn2_1", "cell": {"a": 7.437, "b": 6.4, "c": 6.139}, "sites": [["Cu", "4b", 0.2474, 0.1743, 0], ["Zn", "2a", 0, 0.3475, 0.496], ["Si", "2a", 0, 0.6743, 0.9921], ["S", "2a", 0, 0.3611, 0.874], ["S", "2a", 0, 0.6784, 0.3411], ["S", "4b", 0.2373, 0.8276, 0.8783]]}}, "values": {"volume_Å3_per_atom": 17.68, "density_g_per_cm3": 4.1, "formation_energy_eV_per_atom": -0.597, "band_gap_eV": 1.49, "least_direct_gap_eV": 1.49, "magnetic_order": "none"}, "measured": ["Measured at an unlisted temperature: a = 7.437 Å, b = 6.400 Å and c = 6.139 Å (Rosmus and Aitken, Acta Crystallographica E, 2011; COD 2229829). The relaxed volume is 3.2% smaller. In the measured cell, the relaxed fractional coordinates put every atom within 0.06 Å of its measured place."], "notes_on_the_results": {"notes": ["Relaxed Cu₂ZnSiS₄: space group Pmn2_1, 16 atoms in the primitive cell, 17.68 Å³ per atom, 4.10 g/cm³", "Neighbours: Cu has 4 S at 2.26 to 2.29 Å [CuS₄ tetrahedron, angles 105 to 113°]. Zn has 4 S (1 at 2.31, 1 at 2.33 and 2 at 2.35 Å) [ZnS₄ tetrahedron]. Si has 4 S (1 at 2.14, 1 at 2.15 and 2 at 2.16 Å) [SiS₄ tetrahedron]. S1 has 1 Si at 2.14 Å, 2 Cu at 2.28 Å and 1 Zn at 2.33 Å. S2 has 1 Si at 2.15 Å, 2 Cu at 2.27 Å and 1 Zn at 2.31 Å. S3 has 1 Si at 2.16 Å, 2 Cu at 2.26 and 2.29 Å and 1 Zn at 2.35 Å. The shortest Cu–Zn distance is 3.56 Å, Cu–Cu 3.61 Å, Cu–Si 3.64 Å and Zn–Si 3.64 Å.", "Formation energy: −0.597 eV per atom, from fcc Cu (space group Fm-3m), hcp Zn (space group P6_3/mmc), Si (space group Fd-3m) and orthorhombic S₈ (space group Fddd).", "Magnetism: no moments survive from a start with parallel spins.", "Band gap (OFR2): 1.49 eV, direct, at Γ."]}, "run_times": {"this_calculation": ["VASP, OFR2 single point (16 atoms, 3×3×3 k-mesh, spin-polarised, light settings): 2.6 min on 4 vCPUs (AMD EPYC).", "VASP, OFR2 single point (16 atoms, 72 k-points): 2.5 min on 16 vCPUs (Intel Xeon).", "The learned potential PET-OMat, finite-difference Hessian to precondition DFT's relaxation (16 atoms): 9 s on 4 vCPUs (Intel Xeon).", "VASP, OFR2 relaxation (16 atoms, 3×3×3 k-mesh, 3 steps): 2.6 min on 16 vCPUs (Intel Xeon).", "VASP, OFR2 single point with band energies (16 atoms, 36 k-points, bands at 76 k-points): 4.7 min on 16 vCPUs (Intel Xeon).", "Together these used 2.8 vCPU-hours."]}}